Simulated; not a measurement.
{"film": "amorphous In₂O₃", "defect": "one added H", "series": "Added H atoms in amorphous In₂O₃, from site to site", "method": "Plane-wave PAW DFT in our DFT code, at the one k-point (¼, ¼, ¼) and at the film's own fixed lattice. r²SCAN found the structures, with the middle of a smooth cutoff at 330 eV in the searches and then at 540 eV. HSE06, DD-PBE0 and HISS are single points at those structures, at 510 eV. DD-PBE0 has 1/ε∞ = 0.243 of exact exchange, by the film's calculated ε∞, and HISS is a double range-separated hybrid. An even number of electrons was relaxed without spin, and then tested for a lower magnetic state in r²SCAN, but in the hybrids only at saddles with a narrow gap. \"HSE06, relaxed\" is no single point, but has each structure converged again in HSE06. At each charge DFT relaxed starting structures about the site, and for a full shell that stayed there a learned potential proposed more. The lowest form at the site was taken, which needn't be the lowest in the cell. Where hops were searched, it then settled, step by step, into any lower minimum that it reaches with its electrons kept, either over less than 0.2 eV or, if that minimum is no hop away, by a way no higher than its lowest hop. Values are for the settled form unless they say otherwise. H was searched throughout one sphere, of radius 3.5 Å about an O, so its forms lie at different places. At +1 it's a hydroxyl. At −1 it was searched as H⁻ on metal, and separately as a hydroxyl beside two electrons that metals trap within 4.2 Å of the H, and a level takes the lower of those in each method unless it says otherwise. That second search mostly began by drawing two metals together as the O between them made way. It had no learned potential, hops or settling, so how fast its form arises is unknown, and charge 0 wasn't started from it. A hop moves an O or H by over 1.5 Å to another site, or changes what an H is bonded to. It keeps any trapped electrons at every minimum and saddle on its way, and in r²SCAN has a barrier back of at least 0.15 eV. Its barrier is r²SCAN's highest saddle over the start, with no zero-point energy or correction for images. Where it has several, those within 0.1 eV of that one were tested too, and some lower ones, as where its prefactor is large. Its rate adds the waiting time over any of them that lengthens the wait by a quarter or more in some method. An untested one may still be the slowest. A rate is along that one way, and counts no time in any minimum but the start. A hop's end may fall further. A single hop may be undone, so these aren't the activation energies of diffusion. Climbing-image nudged elastic bands (NEBs) ran towards the likeliest neighbouring minima. A saddle was sought at each hump, and any that converged was relaxed down both sides, until saddles, or NEBs with no hump, joined the two ends, or a few rounds had run. The lowest hops found are given, with each sort of end in turn. Rates are from harmonic transition-state theory with quantum modes and no thermal expansion, times Skodje and Truhlar's tunnelling factor for a parabolic barrier. A prefactor is one saddle's rate divided by exp(−barrier/kT), so it includes the zero-point energy, which the barrier leaves out. Every method's rate has r²SCAN's prefactor, in which any other mode within 15 cm⁻¹ of zero counts as 15. The modes are the whole cell's, at the lower cutoff. Structures and charges are r²SCAN's. In, Ga and Zn count as bonded to O within 2.65, 2.35 and 2.5 Å, and to H within 2.45, 2.2 and 2.25. A bond to O is broken or made if it passes that by 0.15 Å on both sides. Coordinates are in Å from the O, the vacant site, the H or the middle of two H.", "film's_making": "The film is modelled by 7 cubic, periodic and stoichiometric cells of 180 atoms, with no surface and no hydrogen of their own. A learned potential cooled each from a melt, at 30 K/ps from 1,900 to 700 K, at no pressure. Most compositions were cooled more slowly, but those like this one then tend to crystallise. 5 more of this film's cells were dropped for beginning to crystallise. r²SCAN relaxed the cells to zero pressure, though a cube keeps a shear stress of about 1 GPa, and aged them: it put a vacancy (neutral, and +2) or a proton at each O, or a hydride beside each metal atom, relaxed, undid that and relaxed again, and kept any form that was over 0.04 eV lower with no O–O or metal–metal bond. A wider search can still find lower ones. A sputtered or ALD film isn't made so, and its structure may differ.", "known_errors": "At 34 sites r²SCAN's search was repeated with twice the effort and another seed. Of their 50 lowest barriers, 37 stayed within 0.05 eV. The rest moved by a median of 24%, and three several-fold, mostly as the defect began in another form. At the full cutoff and with opposite finite differences, 12 hops' r²SCAN prefactors moved by 0.08 of a decade (root mean square; 20%), but the harmonic approximation itself wasn't tested. Converged again in cells eight times as large, in r²SCAN at the lower cutoff, 61 barriers moved by 0.10 eV (root mean square; 12% of their mean), and most where the defect rearranges the film widely. Nine more had saddles whose filled level lay over r²SCAN's conduction edge or within 0.3 eV of it, and at least four of those ionised. Even with their electrons kept at the defect, the nine fell by 25% on average (17% in HSE06 at those structures), and two by over 75%. At the same structures, 31 r²SCAN barriers differed in VASP by 0.05 eV (root mean square; 6%). Against the RPA at the same structures, 36 barriers of defects with H were on average 12% lower in r²SCAN, and 7 to 8% in HSE06 and DD-PBE0, while HISS's scattered by 12%. For 24 of bare vacancies, the root mean square difference was 5% in HSE06 and DD-PBE0, 10% in r²SCAN and 14% in HISS. ", "lab_check": "We found no measurement of single hops in a film, or of H⁻'s, so only H⁺'s long-range diffusion was tested. For H⁺ in crystalline In₂O₃, HSE06's diffusivity at 450 °C was 6 times the measured one, within our bar of 30 times, but its activation energy was 44% (0.21 eV) too high, which misses our bar of 25%. In amorphous InGaZnO₄, HSE06's diffusivity (a geometric mean of eight cells) was off from four measured ones by a factor of 12 (from the logarithms' root mean square), within the bar of 30, being about 12 times too low at 100 °C and 19 times too high at 400. Its activation energy was 54% (0.44 eV) over the slope through those four, which misses the bar of 25%, and the other methods' were 46 to 68% over. The search was widened after the first comparison, in which HSE06 had a factor of 14 and 61%. The four are from one study, by way of a later paper's figure, of films rich in H whose ratio we took to be 1:1:1, and don't lie on one line: deuterium's slope up to 200 °C is 0.89 eV, and H's from 300 °C is 1.29. In crystalline ZnO, where we set no bar as measured slopes disagree, HSE06's diffusivity at 300 °C was about 85 times two measured ones, which traps may lower. Models of films' anneals and transistors' drift that were built on like calculations have missed their tests against measurements.", "cell": {"atoms": "In72 O108", "side_Å": 13.59, "film's_density_g/cm³": 6.77}, "site": "cell 7, site 157, an O that was chosen at random, apart from its cell's others", "charges": [{"charge": "+1", "start": {"hydrogen_is": "a hydroxyl", "hydrogen": [{"nearest_O_Å": 0.966, "next_O_Å": 2.51, "between_those_O_Å": 3.22, "nearest_O's_metals": "In at 2.22 Å (6 O), In at 2.29 Å (5 O), In at 2.44 Å (6 O)", "Bader_charge_e": 0.6}]}, "search": "33 relaxations at neighbouring places, 54 NEBs and 62 saddles", "hops": [{"hop": "the proton moves to another O", "saddles_on_the_way": 3, "H_moves_Å": [2.4], "film's_change": {"furthest_move": "In by 1.69 Å", "move_over_0.5_Å": "1 In and 9 O", "bonds_broken": "8 In–O", "bonds_made": "6 In–O"}, "saddle": {"its_unstable_mode_moves_most": "H", "hydrogen": [{"nearest_O_Å": 1.182, "next_O_Å": 1.3, "between_those_O_Å": 2.46, "nearest_O's_metals": "In at 2.09 Å (4 O), In at 2.28 Å (6 O), In at 2.29 Å (5 O)", "Bader_charge_e": 0.62}], "atoms_within_3.5_Å_of_the_moving_H_xyz": "H 0.00 0.00 0.00; O -0.49 -0.17 1.06; O 0.30 0.46 -1.18; In -2.57 0.44 0.32; In -0.05 2.58 -0.74; O -1.60 2.26 0.67; In -0.39 1.71 2.36; In 2.09 -0.34 -2.10; O 2.20 -1.94 -0.80; In -0.91 -1.00 -2.76; In -1.14 -1.75 2.26; O -2.60 -0.09 -1.70; O 1.06 2.87 1.11; O -0.59 -2.81 -1.63", "imaginary_wavenumber_cm⁻¹": 912}, "end": {"hydrogen_is": "a hydroxyl", "hydrogen": [{"nearest_O_Å": 0.993, "next_O_Å": 1.8, "between_those_O_Å": 2.75, "nearest_O's_metals": "In at 2.19 Å (5 O), In at 2.28 Å (6 O), In at 2.65 Å (6 O)", "Bader_charge_e": 0.61}]}, "end_over_the_start_eV": {"r²SCAN": 0.22, "HSE06": -0.16, "DD-PBE0": -0.13, "HISS": -0.52, "HSE06, relaxed": -0.14}, "barrier_eV": {"r²SCAN": 0.52, "HSE06": 0.22, "DD-PBE0": 0.24, "HISS": -0.02, "HSE06, relaxed": 0.25}, "barrier's_range_across_methods": {"eV": 0.54, "percent_of_their_mean": 224}, "zero-point_change_eV": -0.04, "other_saddles_that_slow_it": [{"over_r²SCAN's_highest_eV": {"r²SCAN": -0.15, "HSE06": -0.16, "DD-PBE0": -0.16, "HISS": -0.24}, "imaginary_wavenumber_cm⁻¹": 44, "zero-point_change_eV": 0.08, "prefactor_THz": {"100 °C": 0.68, "250 °C": 1.0, "400 °C": 1.2}}, {"over_r²SCAN's_highest_eV": {"r²SCAN": -0.27, "HSE06": -0.07, "DD-PBE0": -0.08, "HISS": 0.05}, "imaginary_wavenumber_cm⁻¹": 42, "zero-point_change_eV": 0.02, "prefactor_THz": {"100 °C": 4.0, "250 °C": 4.6, "400 °C": 4.9}}], "rates": {"100 °C": {"prefactor_THz": 160.0, "log10_of_the_rate_per_second": {"r²SCAN": 6.7, "HSE06": 10.3, "DD-PBE0": 10.2, "HSE06, relaxed": 9.9}, "range_in_decades": 3.7, "H's_rate_over_D's": 2.1}, "250 °C": {"prefactor_THz": 66.0, "log10_of_the_rate_per_second": {"r²SCAN": 8.3, "HSE06": 10.9, "DD-PBE0": 10.8, "HSE06, relaxed": 10.6}, "range_in_decades": 2.6, "H's_rate_over_D's": 1.6}, "400 °C": {"prefactor_THz": 40.0, "log10_of_the_rate_per_second": {"r²SCAN": 9.2, "HSE06": 11.2, "DD-PBE0": 11.1, "HSE06, relaxed": 11.0}, "range_in_decades": 2.0, "H's_rate_over_D's": 1.4}}, "notes": ["No rate is given where the highest saddle counted, with its zero-point energy, is under 2kT, or where it would pass kT/h, as the theory then fails.", "Its rates, and H's over D's (in r²SCAN), count the other saddles given too, while the barrier and the prefactor beside them are those of r²SCAN's highest alone. A height over it is from single points at both saddles, as the search left them, with spin tested only at a narrow gap. Relaxed HSE06 takes HSE06's."]}, {"hop": "the proton moves to another O", "saddles_on_the_way": 3, "H_moves_Å": [2.27], "film's_change": {"furthest_move": "In by 1.50 Å", "move_over_0.5_Å": "1 In and 9 O", "bonds_broken": "8 In–O", "bonds_made": "6 In–O"}, "saddle": {"its_unstable_mode_moves_most": "H", "hydrogen": [{"nearest_O_Å": 1.125, "next_O_Å": 1.38, "between_those_O_Å": 2.5, "nearest_O's_metals": "In at 2.24 Å (5 O), In at 2.28 Å (6 O), In at 2.32 Å (6 O)", "Bader_charge_e": 0.62}], "atoms_within_3.5_Å_of_the_moving_H_xyz": "H 0.00 0.00 0.00; O -0.02 -0.65 -0.92; O -0.13 0.89 1.04; In -0.20 1.13 -2.39; In -1.65 -2.12 -0.32; In 1.98 -1.55 -1.38; In -0.86 0.05 2.74; O 2.85 0.13 -0.48; O -0.99 -1.94 2.00; In -1.83 2.23 0.71; O -1.93 1.94 -1.35; O 1.00 2.67 -1.36; O -3.21 -0.72 -0.35; O 2.30 -2.37 0.72; In 3.07 -0.53 1.44", "imaginary_wavenumber_cm⁻¹": 366}, "end": {"hydrogen_is": "a hydroxyl", "hydrogen": [{"nearest_O_Å": 0.974, "next_O_Å": 2.6, "between_those_O_Å": 2.94, "nearest_O's_metals": "In at 2.31 Å (5 O), In at 2.39 Å (6 O), In at 2.39 Å (6 O)", "Bader_charge_e": 0.57}]}, "end_over_the_start_eV": {"r²SCAN": 0.65, "HSE06": 0.41, "DD-PBE0": 0.43, "HISS": 0.17}, "barrier_eV": {"r²SCAN": 1.03, "HSE06": 0.74, "DD-PBE0": 0.77, "HISS": 0.51, "HSE06, relaxed": 0.77}, "barrier's_range_across_methods": {"eV": 0.52, "percent_of_their_mean": 68}, "zero-point_change_eV": -0.02, "rates": {"100 °C": {"prefactor_THz": 73.0, "log10_of_the_rate_per_second": {"r²SCAN": 0.0, "HSE06": 3.8, "DD-PBE0": 3.5, "HISS": 7.0, "HSE06, relaxed": 3.5}, "range_in_decades": 7.0, "H's_rate_over_D's": 2.7}, "250 °C": {"prefactor_THz": 45.0, "log10_of_the_rate_per_second": {"r²SCAN": 3.8, "HSE06": 6.5, "DD-PBE0": 6.3, "HISS": 8.7, "HSE06, relaxed": 6.2}, "range_in_decades": 5.0, "H's_rate_over_D's": 2.2}, "400 °C": {"prefactor_THz": 32.0, "log10_of_the_rate_per_second": {"r²SCAN": 5.8, "HSE06": 7.9, "DD-PBE0": 7.8, "HISS": 9.7, "HSE06, relaxed": 7.7}, "range_in_decades": 3.9, "H's_rate_over_D's": 1.9}}, "notes": ["At the end, relaxing in HSE06 led to another structure, with a move of 0.7 Å, so that has no value."]}, {"hop": "the proton moves to another O", "saddles_on_the_way": 4, "H_moves_Å": [2.32], "film's_change": {"furthest_move": "In by 1.57 Å", "move_over_0.5_Å": "1 In and 11 O", "bonds_broken": "8 In–O", "bonds_made": "7 In–O"}, "saddle": {"its_unstable_mode_moves_most": "H", "hydrogen": [{"nearest_O_Å": 1.223, "next_O_Å": 1.26, "between_those_O_Å": 2.42, "nearest_O's_metals": "In at 2.14 Å (6 O), In at 2.21 Å (5 O), In at 2.31 Å (6 O)", "Bader_charge_e": 0.6}], "atoms_within_3.5_Å_of_the_moving_H_xyz": "H 0.00 0.00 0.00; O 0.67 0.68 0.76; O -1.03 -0.27 -0.67; In -1.28 1.74 0.14; O 0.90 -2.21 0.53; In -1.95 -1.89 0.15; In 2.02 -0.78 1.72; In 2.00 2.12 -0.10; O 0.27 2.71 -1.15; O -2.04 1.08 1.94; O 3.32 0.36 0.48", "imaginary_wavenumber_cm⁻¹": 1158}, "end": {"hydrogen_is": "a hydroxyl", "hydrogen": [{"nearest_O_Å": 0.98, "next_O_Å": 2.14, "between_those_O_Å": 2.84, "nearest_O's_metals": "In at 2.21 Å (6 O), In at 2.32 Å (5 O), In at 2.33 Å (6 O)", "Bader_charge_e": 0.59}]}, "end_over_the_start_eV": {"r²SCAN": 0.79, "HSE06": 0.34, "DD-PBE0": 0.37, "HISS": -0.11, "HSE06, relaxed": 0.37}, "barrier_eV": {"r²SCAN": 1.26, "HSE06": 0.85, "DD-PBE0": 0.88, "HISS": 0.49, "HSE06, relaxed": 0.89}, "barrier's_range_across_methods": {"eV": 0.77, "percent_of_their_mean": 88}, "zero-point_change_eV": 0.01, "rates": {"100 °C": {"prefactor_THz": 89.0, "log10_of_the_rate_per_second": {"r²SCAN": -3.0, "HSE06": 2.5, "DD-PBE0": 2.1, "HISS": 7.3, "HSE06, relaxed": 1.9}, "range_in_decades": 10.3, "H's_rate_over_D's": 5.9}, "250 °C": {"prefactor_THz": 36.0, "log10_of_the_rate_per_second": {"r²SCAN": 1.4, "HSE06": 5.4, "DD-PBE0": 5.1, "HISS": 8.8, "HSE06, relaxed": 5.0}, "range_in_decades": 7.4, "H's_rate_over_D's": 3.3}, "400 °C": {"prefactor_THz": 23.0, "log10_of_the_rate_per_second": {"r²SCAN": 3.9, "HSE06": 7.0, "DD-PBE0": 6.8, "HISS": 9.7, "HSE06, relaxed": 6.7}, "range_in_decades": 5.7, "H's_rate_over_D's": 2.5}}}], "notes": ["The search ended while the defect was still finding lower forms, so few of this one's hops were tried."]}, {"charge": "−1", "start": {"hydrogen_is": "H on metal", "hydrogen": [{"nearest_O_Å": 2.695, "its_metals": "In at 1.85 Å (5 O)", "Bader_charge_e": -0.47}]}, "search": "22 relaxations at neighbouring places, 8 NEBs and 14 saddles", "ionising": "It can give electrons to the conduction band, as it becomes a hydroxyl. In r²SCAN the lowest such way found has its top 1.14 eV over the start. That is only an upper bound, and has no rate, since the band lies well over its true edge at this k-point.", "hops": [{"hop": "H moves among the metals", "saddles_on_the_way": 1, "H_moves_Å": [3.93], "film's_change": {"furthest_move": "In by 0.84 Å", "move_over_0.5_Å": "1 In and 2 O", "bonds_made": "3 In–O"}, "saddle": {"its_unstable_mode_moves_most": "H", "hydrogen": [{"nearest_O_Å": 2.175, "its_metals": "In at 1.78 Å (4 O)", "Bader_charge_e": -0.28}], "atoms_within_3.5_Å_of_the_moving_H_xyz": "H 0.00 0.00 0.00; In 1.45 -0.96 0.36; O -1.53 1.29 0.85; O 0.84 -0.56 2.35; O 1.79 -0.67 -1.74; In -2.18 -0.33 1.87; O -0.44 1.91 -2.20; O -1.35 -1.38 -2.29; O 0.89 -2.99 -0.28; In 1.36 1.03 -2.81; In 0.60 -2.22 -2.39; O -2.19 -2.31 1.24", "imaginary_wavenumber_cm⁻¹": 278}, "end": {"hydrogen_is": "H on metal", "hydrogen": [{"nearest_O_Å": 2.401, "its_metals": "In at 1.93 Å (4 O), In at 2.01 Å (4 O), In at 2.42 Å (6 O)", "Bader_charge_e": -0.47}]}, "end_over_the_start_eV": {"r²SCAN": 0.61, "HSE06": 0.73, "DD-PBE0": 0.72, "HISS": 0.84, "HSE06, relaxed": 0.74}, "barrier_eV": {"r²SCAN": 1.13, "HSE06": 1.2, "DD-PBE0": 1.2, "HISS": 1.34, "HSE06, relaxed": 1.19}, "barrier's_range_across_methods": {"eV": 0.21, "percent_of_their_mean": 17}, "zero-point_change_eV": -0.02, "rates": {"100 °C": {"prefactor_THz": 6.7, "log10_of_the_rate_per_second": {"HSE06": -3.3, "DD-PBE0": -3.4, "HISS": -5.3, "HSE06, relaxed": -3.2}, "range_in_decades": 2.0, "H's_rate_over_D's": 1.3}, "250 °C": {"prefactor_THz": 6.5, "log10_of_the_rate_per_second": {"HSE06": 1.3, "DD-PBE0": 1.2, "HISS": -0.1, "HSE06, relaxed": 1.4}, "range_in_decades": 1.4, "H's_rate_over_D's": 1.3}, "400 °C": {"prefactor_THz": 6.5, "log10_of_the_rate_per_second": {"HSE06": 3.8, "DD-PBE0": 3.8, "HISS": 2.8, "HSE06, relaxed": 3.9}, "range_in_decades": 1.1, "H's_rate_over_D's": 1.3}}, "notes": ["At the saddle, in r²SCAN, the highest filled level lies over the conduction edge or within 0.3 eV of it, so in a larger cell the band may take its electrons."]}]}], "note_on_the_runs": "A run of rough relaxations has up to four, with the time of all and the steps of the longest.", "run_times": ["rough r²SCAN relaxations of a search, in our DFT code, 15 runs (181 atoms): 137 to 783 s each on 8 vCPUs (AMD EPYC, Intel Xeon).", "rough r²SCAN bands, with their saddles and descents, in our DFT code, 62 runs (181 atoms): 187 to 2,728 s each on 8 vCPUs (AMD EPYC, AMD EPYC 9755, Intel Xeon).", "rough r²SCAN relaxations of a search, in our DFT code (181 atoms): 815 s on 4 vCPUs (Intel Xeon).", "r²SCAN saddle search and single point, in our DFT code, 5 runs (181 atoms): 345 to 662 s each on 8 vCPUs (AMD EPYC, AMD EPYC 9755, Intel Xeon).", "single points in HSE06, DD-PBE0, HISS, with the search for lower states, in our DFT code, 6 runs (181 atoms): 38 to 103 s each on one H200.", "HSE06 saddle search and single point, in our DFT code, 3 runs (181 atoms): 35 to 41 s each on one H200.", "r²SCAN relaxation and single point, in our DFT code, 4 runs (181 atoms): 357 to 421 s each on 8 vCPUs (AMD EPYC, AMD EPYC 9755, Intel Xeon).", "HSE06 relaxation and single point, in our DFT code, 3 runs (181 atoms): 21 to 28 s each on one H200.", "the whole cell's rough r²SCAN force constants, by finite differences, in our DFT code, 6 runs (181 atoms): 227 to 286 s each on one H100.", "the whole cell's rough r²SCAN force constants, by finite differences, in our DFT code, 4 runs (181 atoms): 224 to 293 s each on one H200.", "single points in HSE06, DD-PBE0, HISS, with the search for lower states, in our DFT code, 2 runs (181 atoms): 43 to 52 s each on one H100.", "HSE06 saddle search and single point, in our DFT code (181 atoms): 34 s on one H100.", "HSE06 relaxation and single point, in our DFT code (181 atoms): 26 s on one H100.", "single points in r²SCAN, HSE06, DD-PBE0, HISS, with the search for lower states, in our DFT code, 7 runs (181 atoms): 41 to 64 s each on one H100."]}